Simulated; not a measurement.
{"formula": "Sc2H2Br3Cl", "space_group": "P3m1", "property": "refractive index and optical absorption", "method": {"name": "r²SCAN+rVV10 by independent particles, moved to HSE06's gap, without excitons, local fields, phonons or spin–orbit coupling", "program": "dft", "known_error": "In our tests on 54 crystals with direct gaps over 1.2 eV, it missed the refractive index measured below the gap by 3% on average, while Abbe numbers were about a quarter too high, and absorption near the edge was often only half the measured."}, "notes": ["Local fields would lower the index and the absorption most for light polarised perpendicular to its layers. In our tests on four layered semiconductors, that index less the one within the layers was 0.2 to 0.6 too high, so a large birefringence may be half the real one, and a small one many times too small or of the wrong sign.", "The onsets share the error of HSE06's gap. In our tests on 150 semiconductors to which it gave 1 to 4 eV, HSE06 missed the measured gap by 0.3 eV on average, and was up to about 1 eV too narrow in ionic ones.", "The remaining notes are on the crystal's structure and ground state.", "The gap of a halide in r²SCAN+rVV10 is typically 25 to 35% too narrow, by our tests."], "values": {"refractive_index_at_long_wavelengths": 2.22, "electronic_permittivity": 4.94, "refractive_index_at_589_nm": 2.32, "refractive_index_at_589_nm_by_polarisation": {"across c": 2.37, "along c": 2.21}, "birefringence_at_long_wavelengths": 0.128, "birefringence_at_589_nm": 0.167, "abbe_number": 17, "onset_of_direct_absorption_at_1_per_μm_eV": 3.73, "onset_above_band_gap_eV": 0.06, "onset_of_direct_absorption_at_10_per_μm_eV": 3.97, "direct_absorption_at_589_nm_per_μm": 0, "efficiency_of_an_ideal_solar_cell_0.5_μm_thick_by_direct_absorption_percent": 0.5}, "structure": {"cell": {"a": 3.557, "c": 13.596}, "sites": [["Sc", "1a", 0, 0, 0], ["Sc", "1a", 0, 0, 0.4884], ["H", "1b", "1/3", "2/3", 0.4906], ["H", "1c", "2/3", "1/3", 0.9998], ["Br", "1b", "1/3", "2/3", 0.1354], ["Br", "1b", "1/3", "2/3", 0.8642], ["Br", "1c", "2/3", "1/3", 0.6248], ["Cl", "1c", "2/3", "1/3", 0.3663]], "relaxed_in": "r²SCAN+rVV10", "starting_structure": "a calculated one from the Open Quantum Materials Database"}, "ground_state": {"method": "r²SCAN+rVV10", "program": "dft", "energy_above_hull_meV_per_atom": 3, "magnetic_order": "none"}, "notes_on_the_results": {"notes": ["Every transition is moved up by 0.72 eV, which makes the least direct gap 3.73 eV, as in HSE06. The band gap in HSE06 is 3.67 eV, and without phonons nothing is absorbed between the two.", "The transition across r²SCAN+rVV10's least direct gap, at Γ, is allowed: its Kane energy 2|p|²/m is 1.88 eV, as a mean over polarisations (2.8 across c and 0.00 along c). That is summed over the 2 transitions within about 0.03 eV of the lowest.", "Some polarisation reaches 1 per μm at 3.73 eV, and at 3.85 eV all of them do, a spread of 0.13 eV. By axis, it is first reached at 3.73 eV across c and 3.85 eV along c.", "Up to 11 eV, the mean ε₂, smoothed by 0.1 eV, has peaks of 4.0 at 4.3 eV, 7.7 at 5.5 eV and 2.6 at 9.7 eV."]}, "run_times": {"this_property": ["HSE06 single point with band energies (8 atoms, 98 k-points, bands at 3 k-points): 23 s on 16 vCPUs (Intel Xeon).", "r²SCAN+rVV10 single point with independent-particle optics (8 atoms, 144 k-points, 66 bands, k·p interpolation between the k-points): 20 s on 4 vCPUs (Intel Xeon).", "r²SCAN+rVV10 single point with independent-particle optics (8 atoms, 144 k-points, 1 k-point for the optics, 25 empty bands): 32 s on 4 vCPUs (Intel Xeon).", "Together these used 9.6 vCPU-minutes."]}}